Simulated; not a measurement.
{"formula": "Zr5Rh4Zn", "space_group": "P4/mmm", "property": "optical response and colour of a metal", "method": {"name": "r²SCAN", "program": "dft", "known_error": "In our tests on 21 metals, its reflectance near 633 nm missed the measured one by 4 percentage points in the median, but by 19 to 28 in copper, TiN and AuAl₂, and in an earlier test by 38 in VN."}, "notes": ["The spectrum is that of independent particles, without local fields or spin–orbit coupling. The free electrons' damping isn't calculated, but taken as 0.1 eV. The transitions between bands are smeared by 0.1 eV, and their lifetimes, which would smooth peaks and dips, are left out.", "A reflectance is a flat surface's at normal incidence, and the colour is that of its mirror reflection in daylight. They and ε are means over polarisations. The film is free-standing and has that mean ε, and the sunlight is AM1.5G. The sphere is far smaller than the wavelength, and a value for a range is a mean over photon energy. The dip is the lowest clear local minimum from 390 to 750 nm, and its place is only rough.", "The lowest plasmon is taken as the first energy at which ε₁ rises through zero with an ε₂ under 2, or under 5 if that zero is sharp. The strongest peak of energy loss can lie far higher. Over 8 eV ε₁ often grazes zero, so the plasmon can be many eV wide, and another zero could have counted. Its energy hasn't been tested against measurement."], "structure": {"cell": {"a": 3.347, "c": 15.871}, "sites": [["Zr", "1a", 0, 0, 0], ["Zr", "2g", 0, 0, 0.1992], ["Zr", "2g", 0, 0, 0.397], ["Rh", "2h", 0.5, 0.5, 0.099], ["Rh", "2h", 0.5, 0.5, 0.2981], ["Zn", "1d", 0.5, 0.5, 0.5]], "relaxed_in": "r²SCAN", "starting_structure": "a calculated one from the Alexandria database"}, "values": {"unscreened_plasma_energy_of_free_electrons_eV": 4.87, "least_unscreened_plasma_energy_over_polarisations_eV": 3.19, "polarisation_of_plasmon_and_onset": "across c", "lowest_plasmon_eV": 12.03, "interband_onset_eV": null, "reflectance_percent": {"450 nm": 37, "550 nm": 51, "633 nm": 59, "650 nm": 59}, "permittivity_at_633_nm": {"ε1": -6.0, "ε2": 16}, "dip_in_reflectance": {"wavelength_nm": 450, "reflectance_percent": 37}, "interband_ε2": {"0.5 eV": 70, "0.75 eV": 40, "1 eV": 33, "1.25 eV": 28, "1.5 eV": 23, "2 eV": 15, "3 eV": 11, "5 eV": 11}, "plasmonic_quality_−ε1/ε2_at_633_nm": 0.37, "colour_CIELAB": {"L*": 77, "a*": 3, "b*": 14, "C*": 15}, "sunlight_absorbed_by_an_opaque_piece_percent": 39, "daylight_through_a_10_nm_film_percent": 34, "width_of_hyperbolic_range_eV": 0.0, "absorption_of_a_small_sphere_in_water_um2_per_um3": {"400 to 700 nm": 18, "700 to 1350 nm": 5.2}, "mean_interband_ε2_from_800_to_2500_nm": 36}, "ground_state": {"method": "r²SCAN", "program": "dft", "energy_above_hull_meV_per_atom": 60, "magnetic_order": "none"}, "notes_on_the_results": {"notes": ["The free electrons' plasma energy is 4.87 eV (5.5 across c and 3.2 along c). The plasmon is given for light polarised across c, where the crystal conducts best. That polarisation's ε₁ first rises through zero at 2.47 eV, but with an ε₂ of 9.6 that is too damped to count as a plasmon. The lowest zero that is sharp, or has little loss, is the plasmon at 12.03 eV.", "Up to 8 eV, the mean ε₂ of the transitions between bands has a local peak of 18 at 4.0 eV. For light polarised across c, the ε₂ of the transitions between bands is already over 1 at 0.3 eV, the lowest energy that is looked at, so no onset is given. A clear window, in which it stays under 1 just above the plasmon, is looked for only where the plasmon lies under 5 eV.", "At 633 nm, depending on the polarisation, it reflects 57% across c and 62% along c, a contrast of 5 points.", "Between 0.5 and 5 eV, a small sphere of it in water absorbs with its most prominent peak at 2.40 eV, where its cross-section for each volume is 23 μm² per μm³ and ε is −1.0 + 10i for the polarisation that absorbs most. By 5 eV that cross-section has risen further, to 46. The sphere's plasmon needs ε₁ near −3.5 and a small ε₂.", "From 4.03 eV to 4.23 eV, ε₁ is negative for one polarisation and positive for another. But to count as hyperbolic it has to be larger in size than ε₂ in both, and no such range is 0.05 eV wide. Within that stretch it comes nearest at 4.11 eV, where ε is 1.6 + 18i across c and −1.8 + 19i along c."]}, "run_times": {"this_property": ["r²SCAN single point with independent-particle optics (10 atoms, 324 k-points, 162-point k-mesh for the optics, 172 bands, k·p interpolation between the k-points): 1.7 min on 4 vCPUs (AMD EPYC)."]}}